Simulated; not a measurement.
{"formula": "La3PtAl3Ge2", "space_group": "P-62m", "property": "optical response and colour of a metal", "method": {"name": "r²SCAN", "program": "dft", "known_error": "In our tests on 21 metals, its reflectance near 633 nm missed the measured one by 4 percentage points in the median, but by 19 to 28 in copper, TiN and AuAl₂, and in an earlier test by 38 in VN."}, "notes": ["The spectrum is that of independent particles, without local fields or spin–orbit coupling. The free electrons' damping isn't calculated, but taken as 0.1 eV. The transitions between bands are smeared by 0.1 eV, and their lifetimes, which would smooth peaks and dips, are left out.", "A reflectance is a flat surface's at normal incidence, and the colour is that of its mirror reflection in daylight. They and ε are means over polarisations. The film is free-standing and has that mean ε, and the sunlight is AM1.5G. The sphere is far smaller than the wavelength, and a value for a range is a mean over photon energy. The dip is the lowest clear local minimum from 390 to 750 nm, and its place is only rough.", "r²SCAN misplaces the f levels of La, so the transitions from or to them are unreliable.", "The lowest plasmon is taken as the first energy at which ε₁ rises through zero with an ε₂ under 2, or under 5 if that zero is sharp. The strongest peak of energy loss can lie far higher. Over 8 eV ε₁ often grazes zero, so the plasmon can be many eV wide, and another zero could have counted. Its energy hasn't been tested against measurement."], "values": {"unscreened_plasma_energy_of_free_electrons_eV": 2.71, "least_unscreened_plasma_energy_over_polarisations_eV": 2.61, "polarisation_of_plasmon_and_onset": "none, as they are those of the mean ε", "lowest_plasmon_eV": 13.89, "interband_onset_eV": null, "reflectance_percent": {"450 nm": 51, "550 nm": 54, "633 nm": 52, "650 nm": 52}, "permittivity_at_633_nm": {"ε1": 8.1, "ε2": 23}, "dip_in_reflectance": {"wavelength_nm": 440, "reflectance_percent": 51}, "interband_ε2": {"0.5 eV": 18, "0.75 eV": 8.1, "1 eV": 18, "1.25 eV": 30, "1.5 eV": 22, "2 eV": 24, "3 eV": 20, "5 eV": 8.4}, "colour_CIELAB": {"L*": 78, "a*": -2, "b*": 1, "C*": 2}, "sunlight_absorbed_by_an_opaque_piece_percent": 48, "daylight_through_a_10_nm_film_percent": 19, "width_of_hyperbolic_range_eV": 0.0, "absorption_of_a_small_sphere_in_water_um2_per_um3": {"400 to 700 nm": 11, "700 to 1350 nm": 3.5}, "mean_interband_ε2_from_800_to_2500_nm": 19}, "structure": {"cell": {"a": 7.339, "c": 4.389}, "sites": [["La", "3f", 0.4136, 0, 0], ["Pt", "1a", 0, 0, 0], ["Al", "3g", 0.7812, 0, 0.5], ["Ge", "2d", "1/3", "2/3", 0.5]], "relaxed_in": "r²SCAN", "starting_structure": "a calculated one from the Alexandria database"}, "ground_state": {"method": "r²SCAN", "program": "dft", "energy_above_hull_meV_per_atom": 61, "magnetic_order": "none"}, "notes_on_the_results": {"notes": ["The free electrons' plasma energy is 2.71 eV (2.8 across c and 2.6 along c). The mean ε₁ first rises through zero at 0.62 eV, but with an ε₂ of 14 that is too damped to count as a plasmon. The lowest zero that is sharp, or has little loss, is the plasmon at 13.89 eV.", "Up to 8 eV, the mean ε₂ of the transitions between bands has a local peak of 30 at 1.3 eV. It is already over 1 at 0.3 eV, the lowest energy that is looked at, so no onset is given. A clear window, in which it stays under 1 just above the plasmon, is looked for only where the plasmon lies under 5 eV.", "At 633 nm, depending on the polarisation, it reflects 54% across c and 47% along c, a contrast of 7 points.", "The absorption of a small sphere of it in water has no strong, clear peak between 0.5 and 5 eV, but rises to 61 μm² per μm³ by 5 eV. The sphere's plasmon needs ε₁ near −3.5 and a small ε₂.", "From 2.28 eV to 2.79 eV, ε₁ is negative for one polarisation and positive for another, and that is the widest of several such stretches. But to count as hyperbolic it has to be larger in size than ε₂ in both, and no such range is 0.05 eV wide. Within that stretch it comes nearest at 2.60 eV, where ε is −1.5 + 20i across c and 4.6 + 20i along c."]}, "run_times": {"this_property": ["r²SCAN single point with independent-particle optics (9 atoms, 360 k-points, 145 bands, k·p interpolation between the k-points): 94 s on 4 vCPUs (AMD EPYC)."]}}